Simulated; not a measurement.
{"formula": "La6Pt2N", "space_group": "P2_1/c", "property": "Bader charges", "method": {"name": "r²SCAN, with Bader's analysis of the density", "program": "our DFT code", "known_error": "In our tests on over 100 crystals, our DFT code's and VASP's mean charges of an element differed by 0.01 e in the median, and by about 0.3 e at most, in perchlorates, where our DFT code's match a calculation with all the electrons."}, "notes": ["Sites are numbered by element in the order of the structure's list, and are given only where an element's atoms differ by 0.05 e or more.", "A Bader charge is not an oxidation state: in a salt it's usually smaller, and in an alloy it also counts how the atoms share the space.", "Our own script averages the atoms' charges, and gives any maximum of the density on a bond between two like atoms of a non-metal or metalloid to those atoms.", "Electrons between the atoms, as in an electride, count as an atom's unless the density has a maximum there.", "The values leave out spin–orbit coupling."], "structure": {"cell": {"a": 6.761, "b": 7.382, "c": 12.174, "beta": 122.28}, "sites": [["La", "4e", 0.1155, 0.1917, 0.4413], ["La", "4e", 0.2509, 0.6643, 0.4362], ["La", "4e", 0.3603, 0.0357, 0.2346], ["Pt", "4e", 0.184, 0.1049, 0.7393], ["N", "2a", 0, 0, 0]], "relaxed_in": "r²SCAN", "starting_structure": "a calculated one from the Alexandria database"}, "values": {"mean_charges_e": {"La": 1.06, "Pt": -2.22, "N": -1.8}, "charges_of_unlike_sites_e": {"La1": 0.99, "La2": 1.11, "La3": 1.08}, "mean_basin_volumes_Å3": {"La": 28.2, "Pt": 35.5, "N": 15.1}, "electrons_outside_the_atoms_per_formula_unit": 0.12}, "ground_state": {"method": "r²SCAN", "program": "our DFT code", "energy_above_hull_meV_per_atom": 18, "magnetic_order": "none"}, "notes_on_the_results": {"notes": ["The density has maxima away from the nuclei, whose 0.12 electrons per formula unit belong to no atom."]}, "run_times": {"this_property": ["Our DFT code, r²SCAN single point with Bader charges (18 atoms, 180 k-points): 30 s on 16 vCPUs (AMD EPYC)."]}}